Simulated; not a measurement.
{"series": "The ions of Ir(C2H4)2X, in the gas", "what_changes": "the ligand X", "about": "These values are gathered from the members' own records, and the series may have further members that aren't given here. A pair of members is compared in the methods that have both. The methods disagree on it if two put it in opposite orders, each by more than any stated margin, and it's otherwise too close to tell if one is within that margin. Signs are counted likewise. A percentage is null where the mean size is within the margin. Agreement between methods doesn't show that they're right.", "quantities": [{"quantity": "the vertical ionisation energy, in eV", "methods_and_checks": ["Single points in PySCF, in a triple-zeta basis with diffuse functions (quadruple zeta for CCSD(T)), on ωB97X-D3(BJ) structures, with a shared spin–orbit shift and, unless the value is vertical, zero-point energy. A member may never have been made. The check that follows covers only the members that are marked as within it. On 24 measured vertical ionisation energies of transition metals' compounds (d⁰ and d¹⁰ halides and oxides, metallocenes and two carbonyls), ωB97M-V is off by a mean of 0.22 eV (2.3%), which passes the limit of 5% that was set beforehand, as do its trends."], "members": [{"member": "IrCp(C2H4)2 (X = Cp)", "ωB97M-V": 7.55, "PBE0-D3(BJ)": 7.46, "r²SCAN-D4": 7.41, "B2GP-PLYP-D3(BJ)": 7.54}, {"member": "Ir(MeCp)(C2H4)2 (X = MeCp, methylcyclopentadienyl)", "ωB97M-V": 7.44, "PBE0-D3(BJ)": 7.33, "r²SCAN-D4": 7.28, "B2GP-PLYP-D3(BJ)": 7.41}, {"member": "Ir(EtCp)(C2H4)2 (X = EtCp, ethylcyclopentadienyl)", "ωB97M-V": 7.41, "PBE0-D3(BJ)": 7.3, "r²SCAN-D4": 7.24, "B2GP-PLYP-D3(BJ)": 7.38}, {"member": "Ir(C5Me5)(C2H4)2 (X = C5Me5, pentamethylcyclopentadienyl)", "ωB97M-V": 6.98, "PBE0-D3(BJ)": 6.83, "r²SCAN-D4": 6.75, "B2GP-PLYP-D3(BJ)": 6.92}, {"member": "Ir(hfac)(C2H4)2 (X = hfac, hexafluoroacetylacetonato)", "ωB97M-V": 7.87, "PBE0-D3(BJ)": 7.83, "r²SCAN-D4": 7.79, "B2GP-PLYP-D3(BJ)": 8.12}, {"member": "Ir(Me-amd)(C2H4)2 (X = Me-amd, N,N'-dimethylacetamidinato)", "ωB97M-V": 6.88, "PBE0-D3(BJ)": 6.81, "r²SCAN-D4": 6.75, "B2GP-PLYP-D3(BJ)": 7.1}], "agreement": {"margin": 0.05, "all methods": {"on_each_member's_sign": {"agree": 6, "disagree": 0}, "on_each_pair's_order": {"agree": 13, "disagree": 1, "too_close_to_tell": 1}}, "PBE0-D3(BJ) against ωB97M-V": {"on_each_member's_sign": {"agree": 6, "disagree": 0}, "on_each_pair's_order": {"agree": 13, "disagree": 0, "too_close_to_tell": 2}, "mean_difference": -0.095, "mean_absolute_difference_as_percent_of_the_mean_size": 1.3, "mean_absolute_difference_in_changes_between_members_as_percent_of_their_mean_size": 10.3}, "r²SCAN-D4 against ωB97M-V": {"on_each_member's_sign": {"agree": 6, "disagree": 0}, "on_each_pair's_order": {"agree": 13, "disagree": 0, "too_close_to_tell": 2}, "mean_difference": -0.152, "mean_absolute_difference_as_percent_of_the_mean_size": 2.1, "mean_absolute_difference_in_changes_between_members_as_percent_of_their_mean_size": 13.3}, "B2GP-PLYP-D3(BJ) against ωB97M-V": {"on_each_member's_sign": {"agree": 6, "disagree": 0}, "on_each_pair's_order": {"agree": 13, "disagree": 1, "too_close_to_tell": 1}, "mean_difference": 0.0567, "mean_absolute_difference_as_percent_of_the_mean_size": 1.4, "mean_absolute_difference_in_changes_between_members_as_percent_of_their_mean_size": 34.7}}}, {"quantity": "the adiabatic ionisation energy, in eV", "methods_and_checks": ["Single points in PySCF, in a triple-zeta basis with diffuse functions (quadruple zeta for CCSD(T)), on ωB97X-D3(BJ) structures, with a shared spin–orbit shift and, unless the value is vertical, zero-point energy. A member may never have been made. Each ion has the lowest form that any start reached. Other isomers weren't searched for, and may lie lower. The check that follows covers only the members that are marked as within it. On 23 measured adiabatic ionisation energies of transition metals' compounds (small oxides, carbonyls, Cp compounds and three monofluorides), ωB97M-V is off by a mean of 0.22 eV (2.9%), which passes the limit of 5% that was set beforehand, as do its trends."], "members": [{"member": "IrCp(C2H4)2 (X = Cp)", "ωB97M-V": 6.98, "PBE0-D3(BJ)": 6.99, "r²SCAN-D4": 6.95, "B2GP-PLYP-D3(BJ)": 7.08}, {"member": "Ir(MeCp)(C2H4)2 (X = MeCp, methylcyclopentadienyl)", "ωB97M-V": 6.85, "PBE0-D3(BJ)": 6.83, "r²SCAN-D4": 6.78, "B2GP-PLYP-D3(BJ)": 6.92}, {"member": "Ir(EtCp)(C2H4)2 (X = EtCp, ethylcyclopentadienyl)", "ωB97M-V": 6.83, "PBE0-D3(BJ)": 6.82, "r²SCAN-D4": 6.77, "B2GP-PLYP-D3(BJ)": 6.9}, {"member": "Ir(C5Me5)(C2H4)2 (X = C5Me5, pentamethylcyclopentadienyl)", "ωB97M-V": 6.46, "PBE0-D3(BJ)": 6.41, "r²SCAN-D4": 6.33, "B2GP-PLYP-D3(BJ)": 6.47}, {"member": "Ir(hfac)(C2H4)2 (X = hfac, hexafluoroacetylacetonato)", "ωB97M-V": 7.65, "PBE0-D3(BJ)": 7.66, "r²SCAN-D4": 7.65, "B2GP-PLYP-D3(BJ)": 7.94}, {"member": "Ir(Me-amd)(C2H4)2 (X = Me-amd, N,N'-dimethylacetamidinato)", "ωB97M-V": 6.57, "PBE0-D3(BJ)": 6.51, "r²SCAN-D4": 6.43, "B2GP-PLYP-D3(BJ)": 6.85}], "agreement": {"margin": 0.05, "all methods": {"on_each_member's_sign": {"agree": 6, "disagree": 0}, "on_each_pair's_order": {"agree": 13, "disagree": 0, "too_close_to_tell": 2}}, "PBE0-D3(BJ) against ωB97M-V": {"on_each_member's_sign": {"agree": 6, "disagree": 0}, "on_each_pair's_order": {"agree": 14, "disagree": 0, "too_close_to_tell": 1}, "mean_difference": -0.02, "mean_absolute_difference_as_percent_of_the_mean_size": 0.4, "mean_absolute_difference_in_changes_between_members_as_percent_of_their_mean_size": 7.5}, "r²SCAN-D4 against ωB97M-V": {"on_each_member's_sign": {"agree": 6, "disagree": 0}, "on_each_pair's_order": {"agree": 14, "disagree": 0, "too_close_to_tell": 1}, "mean_difference": -0.0717, "mean_absolute_difference_as_percent_of_the_mean_size": 1.0, "mean_absolute_difference_in_changes_between_members_as_percent_of_their_mean_size": 14.0}, "B2GP-PLYP-D3(BJ) against ωB97M-V": {"on_each_member's_sign": {"agree": 6, "disagree": 0}, "on_each_pair's_order": {"agree": 13, "disagree": 0, "too_close_to_tell": 2}, "mean_difference": 0.137, "mean_absolute_difference_as_percent_of_the_mean_size": 2.0, "mean_absolute_difference_in_changes_between_members_as_percent_of_their_mean_size": 28.6}}}, {"quantity": "the adiabatic electron affinity, in eV", "methods_and_checks": ["Single points in PySCF, in a triple-zeta basis with diffuse functions (quadruple zeta for CCSD(T)), on ωB97X-D3(BJ) structures, with a shared spin–orbit shift and, unless the value is vertical, zero-point energy. A member may never have been made. Each ion has the lowest form that any start reached. Other isomers weren't searched for, and may lie lower. The check that follows covers only the members that are marked as within it. On 36 measured adiabatic electron affinities of transition metals' compounds (mostly oxides and carbonyls, with only two halides), ωB97M-V is off by a mean of 0.20 eV (9.8%), which passes the limit of 12% that was set beforehand, as do its trends."], "members": [{"member": "IrCp(C2H4)2 (X = Cp)", "note": "In ωB97M-V the anion lies above the neutral and a free electron, so it's at best metastable.", "ωB97M-V": -0.58, "PBE0-D3(BJ)": -0.52, "r²SCAN-D4": -0.35, "B2GP-PLYP-D3(BJ)": -0.55}, {"member": "Ir(MeCp)(C2H4)2 (X = MeCp, methylcyclopentadienyl)", "note": "In ωB97M-V the anion lies above the neutral and a free electron, so it's at best metastable.", "ωB97M-V": -0.64, "PBE0-D3(BJ)": -0.58, "r²SCAN-D4": -0.41, "B2GP-PLYP-D3(BJ)": -0.62}, {"member": "Ir(EtCp)(C2H4)2 (X = EtCp, ethylcyclopentadienyl)", "note": "In ωB97M-V the anion lies above the neutral and a free electron, so it's at best metastable.", "ωB97M-V": -0.6, "PBE0-D3(BJ)": -0.54, "r²SCAN-D4": -0.37, "B2GP-PLYP-D3(BJ)": -0.57}, {"member": "Ir(C5Me5)(C2H4)2 (X = C5Me5, pentamethylcyclopentadienyl)", "note": "In ωB97M-V the anion lies above the neutral and a free electron, so it's at best metastable. Ir(C5Me5)(C2H4)2⁻ holds its electron so weakly that more diffuse functions might bind it markedly more.", "ωB97M-V": -0.8, "PBE0-D3(BJ)": -0.68, "r²SCAN-D4": -0.48, "B2GP-PLYP-D3(BJ)": -0.7}, {"member": "Ir(hfac)(C2H4)2 (X = hfac, hexafluoroacetylacetonato)", "ωB97M-V": 1.84, "PBE0-D3(BJ)": 1.91, "r²SCAN-D4": 1.98, "B2GP-PLYP-D3(BJ)": 1.76}, {"member": "Ir(Me-amd)(C2H4)2 (X = Me-amd, N,N'-dimethylacetamidinato)", "ωB97M-V": 0.01, "PBE0-D3(BJ)": -0.04, "r²SCAN-D4": 0.02, "B2GP-PLYP-D3(BJ)": -0.23}], "agreement": {"margin": 0.05, "all methods": {"on_each_member's_sign": {"agree": 5, "disagree": 0, "too_close_to_tell": 1}, "on_each_pair's_order": {"agree": 13, "disagree": 0, "too_close_to_tell": 2}}, "PBE0-D3(BJ) against ωB97M-V": {"on_each_member's_sign": {"agree": 5, "disagree": 0, "too_close_to_tell": 1}, "on_each_pair's_order": {"agree": 13, "disagree": 0, "too_close_to_tell": 2}, "mean_difference": 0.0533, "mean_absolute_difference_as_percent_of_the_mean_size": 9.4, "mean_absolute_difference_in_changes_between_members_as_percent_of_their_mean_size": 5.8}, "r²SCAN-D4 against ωB97M-V": {"on_each_member's_sign": {"agree": 5, "disagree": 0, "too_close_to_tell": 1}, "on_each_pair's_order": {"agree": 13, "disagree": 0, "too_close_to_tell": 2}, "mean_difference": 0.193, "mean_absolute_difference_as_percent_of_the_mean_size": 26.0, "mean_absolute_difference_in_changes_between_members_as_percent_of_their_mean_size": 12.0}, "B2GP-PLYP-D3(BJ) against ωB97M-V": {"on_each_member's_sign": {"agree": 5, "disagree": 0, "too_close_to_tell": 1}, "on_each_pair's_order": {"agree": 13, "disagree": 0, "too_close_to_tell": 2}, "mean_difference": -0.0233, "mean_absolute_difference_as_percent_of_the_mean_size": 11.2, "mean_absolute_difference_in_changes_between_members_as_percent_of_their_mean_size": 13.4}}}, {"quantity": "the peak of the total cross section for ionisation by electrons, in Å²", "methods_and_checks": ["The binary-encounter-Bethe (BEB) model, on PySCF's Hartree–Fock orbitals with its threshold moved to DFT's ionisation energy, or on G₀W₀'s levels from ωB97X-D3(BJ). Both have core potentials beyond Ne. On 1 measured peak cross section of a transition metal's compound, BEB on Hartree–Fock's levels is off by 0.30 Å² (2.0%), but that is too few to judge."], "members": [{"member": "IrCp(C2H4)2 (X = Cp)", "BEB on Hartree–Fock's levels": 27.4, "BEB on G₀W₀'s levels": 32.4}, {"member": "Ir(MeCp)(C2H4)2 (X = MeCp, methylcyclopentadienyl)", "BEB on Hartree–Fock's levels": 30.0, "BEB on G₀W₀'s levels": 35.5}, {"member": "Ir(EtCp)(C2H4)2 (X = EtCp, ethylcyclopentadienyl)", "BEB on Hartree–Fock's levels": 32.5, "BEB on G₀W₀'s levels": 38.4}, {"member": "Ir(C5Me5)(C2H4)2 (X = C5Me5, pentamethylcyclopentadienyl)", "BEB on Hartree–Fock's levels": 40.3, "BEB on G₀W₀'s levels": 47.9}, {"member": "Ir(hfac)(C2H4)2 (X = hfac, hexafluoroacetylacetonato)", "BEB on Hartree–Fock's levels": 30.6, "BEB on G₀W₀'s levels": 36.6}, {"member": "Ir(Me-amd)(C2H4)2 (X = Me-amd, N,N'-dimethylacetamidinato)", "BEB on Hartree–Fock's levels": 31.6, "BEB on G₀W₀'s levels": 37.1}], "agreement": {"BEB on G₀W₀'s levels against BEB on Hartree–Fock's levels": {"on_each_member's_sign": {"agree": 6, "disagree": 0}, "on_each_pair's_order": {"agree": 15, "disagree": 0}, "mean_difference": 5.92, "mean_absolute_difference_as_percent_of_the_mean_size": 18.5, "mean_absolute_difference_in_changes_between_members_as_percent_of_their_mean_size": 20.4}}}, {"quantity": "the mean static electronic polarisability, in Å³", "methods_and_checks": ["ωB97M-V without its VV10 term, in PySCF, with all electrons in x2c-TZVPPall and diffuse functions. The polarisability is the electronic part alone, from the dipole in small static fields. The check that follows covers only the members that are marked as within it. On 16 measured polarisabilities (of hydrides, halides, three metallocenes and OsO4), ωB97M-V is off by a mean of 0.31 Å³ (3.6%), which passes the limit of 6% that was set beforehand, as do its trends."], "members": [{"member": "IrCp(C2H4)2 (X = Cp)", "ωB97M-V": 20.1}, {"member": "Ir(MeCp)(C2H4)2 (X = MeCp, methylcyclopentadienyl)", "ωB97M-V": 21.9}, {"member": "Ir(EtCp)(C2H4)2 (X = EtCp, ethylcyclopentadienyl)", "ωB97M-V": 23.6}, {"member": "Ir(C5Me5)(C2H4)2 (X = C5Me5, pentamethylcyclopentadienyl)", "ωB97M-V": 29.1}, {"member": "Ir(hfac)(C2H4)2 (X = hfac, hexafluoroacetylacetonato)", "ωB97M-V": 23.9}, {"member": "Ir(Me-amd)(C2H4)2 (X = Me-amd, N,N'-dimethylacetamidinato)", "ωB97M-V": 22.7}]}]}